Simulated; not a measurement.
{"formula": "Y2Pd5Ga4", "space_group": "Fmmm", "property": "electric field gradients and quadrupole couplings", "method": {"name": "r²SCAN", "program": "our DFT code", "known_error": "In our tests on 74 crystals, 83 quadrupole couplings of various elements lay typically 10% from the measured ones, and within 25% four times in five, though small ones can be far off."}, "notes": ["The gradients are for atoms at rest. Vzz is the tensor's principal value of largest size. A coupling is the size of eQVzz/h, for the isotope's tabulated quadrupole moment Q (Stone, IAEA, INDC(NDS)-0833, 2021). A site's number counts its element's sites in the structure's order."], "caution": "Some of these results are doubtful; see the notes after them.", "values": {"sites": {"Y": {"Vzz_1e21_V_per_m2": 3.19, "asymmetry": 0.79}, "Pd1": {"Vzz_1e21_V_per_m2": -3.21, "asymmetry": 0.34, "isotope": "105Pd", "quadrupole_coupling_size_MHz": 51.2, "highest_NQR_line_MHz": 15.0}, "Pd2": {"Vzz_1e21_V_per_m2": -6.54, "asymmetry": 0.68, "isotope": "105Pd", "quadrupole_coupling_size_MHz": 104, "highest_NQR_line_MHz": 29.1}, "Pd3": {"Vzz_1e21_V_per_m2": -4.79, "asymmetry": 0.48, "isotope": "105Pd", "quadrupole_coupling_size_MHz": 76.5, "highest_NQR_line_MHz": 22.0}, "Ga": {"Vzz_1e21_V_per_m2": -8.87, "asymmetry": 0.47, "Vzz_axis": "at 14° to its shortest bond (to Pd)", "isotope": "69Ga", "quadrupole_coupling_size_MHz": 36.7, "highest_NQR_line_MHz": 19.0}}}, "structure": {"cell": {"a": 5.602, "b": 9.466, "c": 15.252}, "sites": [["Y", "8i", 0, 0, 0.3709], ["Pd", "4a", 0, 0, 0], ["Pd", "8e", 0.25, 0.25, 0], ["Pd", "8f", 0.25, 0.25, 0.25], ["Ga", "16m", 0, 0.1539, 0.1306]], "relaxed_in": "r²SCAN", "starting_structure": "a calculated one from the Alexandria database"}, "ground_state": {"method": "r²SCAN", "program": "our DFT code", "energy_above_hull_meV_per_atom": 100, "magnetic_order": "none"}, "notes_on_the_results": {"notes": ["By Löwdin's projections, Ga's p orbital along the axis of Vzz holds 0.88 electrons, and the two across it 0.75 each on average. These counts move charge from anions to cations, so they compare only between sites with like neighbours, and to about 0.03 electron. In our tests an imbalance of under 0.2 electron followed the gradient poorly.", "The gradient at Pd1, Pd2 and Pd3 is what is left of large parts that cancel. In our repeats of gradients over 0.3 × 10²¹ V/m² that passed our other checks, our DFT code's and VASP's sizes differed by over a quarter at 3 of 36 sites of Pd and 12 of 55 of Pt.", "At Y, Pd1, Pd2 and Pd3, a coarser mesh of k-points may change the gradient by up to a quarter, or by 0.04 × 10²¹ V/m² where it is small."]}, "run_times": {"this_property": ["Our DFT code, r²SCAN single point with electric field gradients (11 atoms, 980 k-points): 15 s on 16 vCPUs (AMD EPYC).", "Our DFT code, r²SCAN single point with electric field gradients (11 atoms, 448 k-points): 69 s on 4 vCPUs (Intel Xeon).", "Our DFT code, r²SCAN single point (11 atoms, 448 k-points): 91 s on 4 vCPUs (Intel Xeon).", "Together these used 15 vCPU-minutes."]}}